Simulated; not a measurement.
{"formula": "Cu2C4N2H3SCl", "space_group": "P-1", "property": "refractive index and optical absorption", "method": {"name": "r²SCAN+rVV10 by independent particles, moved to HSE06's gap, without excitons, local fields, phonons or spin–orbit coupling", "program": "dft", "known_error": "In our tests on 54 crystals with direct gaps over 1.2 eV, it missed the refractive index measured below the gap by 3% on average, while Abbe numbers were about a quarter too high, and absorption near the edge was often only half the measured."}, "notes": ["Local fields would lower the index and the absorption most for light polarised perpendicular to its layers. In our tests on four layered semiconductors, that index less the one within the layers was 0.2 to 0.6 too high, so a large birefringence may be half the real one, and a small one many times too small or of the wrong sign.", "The onsets share the error of HSE06's gap. In our tests on 80 compounds of Cu or Ag, HSE06 missed the measured gap by 0.35 eV on average, and was usually too narrow.", "Coordinates of k are in the reciprocal axes of the conventional cell.", "The remaining notes are on the crystal's structure and ground state.", "r²SCAN binds monovalent Cu in halides too weakly against divalent Cu and the metal, by 0.3 to 0.5 eV for each Cu atom in our tests against measurement. So it makes the real CuCl, CuBr and CuI unstable, and halides with less Cu too stable.", "r²SCAN+rVV10 puts Cu's and Ag's filled d levels too high, so such a compound's gap is typically 0.6 to 1.1 eV too narrow, and can close."], "structure": {"cell": {"a": 3.779, "b": 8.018, "c": 10.191, "alpha": 96.66, "beta": 92.84, "gamma": 95.11}, "sites": [["Cu", "2i", 0.0455, 0.429, 0.3782], ["Cu", "2i", 0.3607, 0.8982, 0.6091], ["C", "2i", 0.0073, 0.2432, 0.9082], ["C", "2i", 0.0787, 0.6284, 0.1634], ["C", "2i", 0.1319, 0.2346, 0.6496], ["C", "2i", 0.1678, 0.112, 0.8422], ["N", "2i", 0.0144, 0.6308, 0.292], ["N", "2i", 0.2286, 0.1059, 0.7134], ["H", "2i", 0.0457, 0.7537, -0.0119], ["H", "2i", 0.2027, 0.5195, 0.1206], ["H", "2i", 0.2517, 0.007, 0.8903], ["S", "2i", 0.1914, 0.2217, 0.481], ["Cl", "2i", 0.4637, 0.7237, 0.7907]], "relaxed_in": "r²SCAN+rVV10", "starting_structure": "a measured one from the Crystallography Open Database"}, "values": {"refractive_index_at_long_wavelengths": 2.23, "electronic_permittivity": 4.98, "refractive_index_at_589_nm": 2.53, "refractive_index_at_589_nm_by_polarisation": {"at 25° from a": 2.11, "at 26° from b": 2.54, "at 26° from c": 2.89}, "birefringence_at_long_wavelengths": 0.494, "birefringence_at_589_nm": 0.781, "abbe_number": null, "onset_of_direct_absorption_at_1_per_μm_eV": 2.26, "onset_above_band_gap_eV": 0.05, "onset_of_direct_absorption_at_10_per_μm_eV": 2.45, "direct_absorption_at_589_nm_per_μm": 0, "efficiency_of_an_ideal_solar_cell_0.5_μm_thick_by_direct_absorption_percent": 16.8}, "ground_state": {"method": "r²SCAN+rVV10", "program": "dft", "energy_above_hull_meV_per_atom": 231, "magnetic_order": "none"}, "notes_on_the_results": {"notes": ["Every transition is moved up by 0.94 eV, which makes the least direct gap 2.26 eV, as in HSE06. The band gap in HSE06 is 2.21 eV, and without phonons nothing is absorbed between the two.", "The transition across r²SCAN+rVV10's least direct gap, at a point near k = (0.02, 0.31, 0.32), is weak: its Kane energy 2|p|²/m is 0.15 eV, as a mean over polarisations. No transition at that point up to 3.0 eV higher has a mean Kane energy of 1 eV.", "Some polarisation reaches 1 per μm at 2.26 eV, and at 2.35 eV all of them do, a spread of 0.09 eV. The first polarisation lies at 46° from c and the last at 15° from a, 88° apart.", "Up to 9 eV, the mean ε₂, smoothed, has 6 peaks, of which the lowest in energy and the most prominent are 2.0 at 2.5 eV, 4.2 at 3.3 eV, 4.0 at 6.3 eV and 4.2 at 7.5 eV.", "The mean index doesn't rise from 656 nm to 486, where it is 2.42 and 2.40, so it has no Abbe number.", "Sunlight (AM1.5G) offers 10.5 mA/cm² above the band gap of 2.21 eV, of which a film 500 nm thick on a mirror, with no reflection at its front, absorbs 9.6 by direct transitions. With only the radiative loss of a perfect absorber with that gap, a film's efficiency would be 16.8%."]}, "run_times": {"this_property": ["HSE06 single point with band energies (26 atoms, 56 k-points, bands at 7 k-points): 51 s on 32 vCPUs (AMD EPYC).", "r²SCAN+rVV10 single point with independent-particle optics, 2 runs (26 atoms, 60 k-points): 22 s (1 k-point for the optics, 33 empty bands) and 3.0 min (70 empty bands) on 16 vCPUs (AMD EPYC).", "Together these used 81 vCPU-minutes."]}}